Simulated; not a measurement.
{"material": "Pd(001) on MoO₂(−101) (tugarinovite structure)", "family": "metal films on metallic oxides", "design": {"metal": "Pd(001)", "substrate": "MoO2(-101)"}, "interface": "Pd(001) on MoO₂(−101) (tugarinovite structure)", "metal_structure": "fcc", "model": "A clean film on a clean face, at 0 K. It is strained to a common cell with at least six of its atoms to a layer, and never to a smaller one or a multiple of that, even where the two lattices match, so it usually meets the face at many different sites. The work of adhesion is the work to part them, or twice the metal's surface energy if that is less. The contact angle follows from it by the Young–Dupré equation.", "method": "r²SCAN+rVV10 with PAW at 450 eV, in the DFT code. The learned potential PET-MAD searched for the face's reconstruction and the film's placing, and DFT relaxed the lowest that it found, with the ceramic's lower half held and the film's outer layers rigid. There is no dipole correction. Each material's crystal and surface energy, and an insulator's band edges, were calculated once beforehand, and aren't among this design's timed runs.", "check_against_measurements": {"summary": "No measurement of wetting was found for these crystals, so the values are unchecked. On insulating oxides and halides, the same method's changes were 0.73 J/m² off, against 0.84 for predicting none.", "properties": {}}, "known_limit": "The work to part is the strained film's, while the metal's surface energy is the unstrained one. The contact angle, the cap on the work of adhesion and any interface energy therefore mix the two, and may be biased where the strain changes the film's area by over 5%, as it does in this cell. The size of that bias wasn't calculated. There is no Hubbard U, and no spin unless the metal is a magnet, so the oxide's metal ions at the cut face may be poorly described.", "work_of_adhesion_J_per_m2": 1.67, "work_to_part_J_per_m2": 1.67, "work_to_part_before_sides_relax_J_per_m2": 2.87, "work_to_part_by_PET_MAD_J_per_m2": 0.82, "given_back_as_sides_relax_J_per_m2": {"film": 0.16, "ceramic": 1.04}, "contact_angle_degrees": 102, "metal_surface_energy_J_per_m2": 2.1, "ceramic_surface_energy_mean_of_both_faces_J_per_m2": 2.04, "first_layer_above_highest_ceramic_atom_angstrom": 1.21, "first_layer_to_nearest_ceramic_atom": {"Pd–O": {"least_angstrom": 1.98, "mean_angstrom": 2.12, "film_atoms": 10, "film_atoms_near_the_least": 9, "near_means_within_angstrom": 0.35}, "Pd–Mo": {"least_angstrom": 2.71, "mean_angstrom": 3.0, "film_atoms": 10, "film_atoms_near_the_least": 8, "near_means_within_angstrom": 0.35}}, "in_the_top_angstrom_of_a_cell_of_the_bare_face": "2 O", "area_angstrom2": 81.1, "film_principal_strains": [0.0605, 0.0104], "angle_as_laid_between_film_shortest_in_plane_bond_and_face_shortest_repeat_degrees": 0.0, "k_mesh": [5, 2, 1], "crystals": ["MoO₂ is indexed in P21/c, with a = 5.522 Å, b = 4.864 Å, c = 5.625 Å, β = 120.2°, as DFT relaxed it. It started from the Materials Project's entry mp-559140, which PET-MAD relaxed first."], "structure_relaxed_by_PET_MAD": {"cell_angstrom": [[-5.561, 0.0, 0.0], [0.0, -14.591, 0.0], [0.0, 0.0, 27.76]], "elements": ["O", "O", "O", "O", "O", "O", "Mo", "Mo", "Mo", "Mo", "Mo", "Mo", "O", "O", "O", "O", "O", "O", "O", "O", "O", "O", "O", "O", "Mo", "Mo", "Mo", "Mo", "Mo", "Mo", "O", "O", "O", "O", "O", "O", "O", "O", "O", "O", "O", "O", "Mo", "Mo", "Mo", "Mo", "Mo", "Mo", "O", "O", "O", "O", "O", "O", "O", "O", "O", "O", "O", "O", "Mo", "Mo", "Mo", "Mo", "Mo", "Mo", "O", "O", "O", "O", "O", "O", "Pd", "Pd", "Pd", "Pd", "Pd", "Pd", "Pd", "Pd", "Pd", "Pd", "Pd", "Pd", "Pd", "Pd", "Pd", "Pd", "Pd", "Pd", "Pd", "Pd", "Pd", "Pd", "Pd", "Pd", "Pd", "Pd", "Pd", "Pd", "Pd", "Pd", "Pd", "Pd", "Pd", "Pd", "Pd", "Pd", "Pd", "Pd", "Pd", "Pd"], "positions_angstrom": [[-1.455, -4.677, 5.5], [-1.455, -14.404, 5.5], [-1.455, -9.541, 5.5], [-4.354, -5.668, 5.898], [-4.354, -0.804, 5.898], [-4.354, -10.532, 5.898], [-2.845, -9.749, 6.731], [-2.845, -4.885, 6.731], [-2.845, -0.021, 6.731], [-0.232, -4.954, 6.943], [-0.232, -0.09, 6.943], [-0.232, -9.817, 6.943], [-4.331, -8.696, 7.688], [-4.331, -3.832, 7.688], [-4.331, -13.559, 7.688], [-1.591, -8.664, 7.896], [-1.591, -3.801, 7.896], [-1.591, -13.528, 7.896], [-2.921, -6.21, 8.111], [-2.921, -1.346, 8.111], [-2.921, -11.074, 8.111], [-0.251, -6.343, 8.22], [-0.251, -1.479, 8.22], [-0.251, -11.206, 8.22], [-4.225, -7.294, 9.199], [-4.225, -2.431, 9.199], [-4.225, -12.158, 9.199], [-1.755, -7.274, 9.308], [-1.755, -2.411, 9.308], [-1.755, -12.138, 9.308], [-0.179, -8.248, 10.226], [-0.179, -3.384, 10.226], [-0.179, -13.112, 10.226], [-3.039, -8.349, 10.389], [-3.039, -3.485, 10.389], [-3.039, -13.213, 10.389], [-4.377, -5.917, 10.517], [-4.377, -1.054, 10.517], [-4.377, -10.781, 10.517], [-1.668, -5.818, 10.693], [-1.662, -0.978, 10.704], [-1.666, -10.71, 10.745], [-0.101, -9.711, 11.646], [-0.096, -4.77, 11.588], [-0.101, -14.571, 11.595], [-3.184, -4.849, 11.737], [-3.181, -14.637, 11.743], [-3.19, -9.772, 11.775], [-1.601, -8.707, 12.673], [-1.594, -3.771, 12.54], [-1.595, -13.58, 12.591], [-4.469, -8.608, 12.819], [-4.452, -3.663, 12.661], [-4.473, -13.467, 12.712], [-0.273, -6.14, 12.999], [-0.224, -1.309, 13.056], [-0.27, -11.068, 13.154], [-3.091, -6.206, 13.208], [-3.076, -1.38, 13.194], [-3.091, -11.163, 13.306], [-1.556, -7.319, 13.99], [-1.522, -2.484, 14.053], [-1.56, -12.346, 14.067], [-4.636, -7.214, 14.143], [-4.582, -2.366, 14.28], [-4.631, -12.274, 14.205], [-3.057, -8.042, 15.095], [-3.028, -3.535, 14.75], [-3.071, -13.4, 14.901], [-0.356, -8.22, 15.243], [-0.261, -3.804, 14.786], [-0.336, -13.61, 15.024], [-5.978, -12.235, 16.604], [-5.95, -9.586, 16.745], [-5.996, -6.384, 16.506], [-6.01, -3.596, 16.768], [-5.961, -15.501, 16.194], [-8.749, -12.171, 16.555], [-8.728, -9.492, 16.689], [-8.779, -6.379, 16.502], [-8.787, -3.588, 16.747], [-8.755, -15.464, 16.193], [-7.36, -13.878, 18.346], [-7.348, -10.943, 18.527], [-7.351, -7.94, 18.463], [-7.363, -5.092, 18.51], [-7.354, -2.039, 18.458], [-4.564, -13.876, 18.345], [-4.542, -10.941, 18.518], [-4.57, -7.94, 18.462], [-4.57, -5.089, 18.504], [-4.576, -2.041, 18.46], [-5.958, -12.349, 20.314], [-5.958, -9.431, 20.314], [-5.958, -6.513, 20.314], [-5.958, -3.595, 20.314], [-5.958, -15.268, 20.314], [-8.738, -12.349, 20.314], [-8.738, -9.431, 20.314], [-8.738, -6.513, 20.314], [-8.738, -3.595, 20.314], [-8.738, -15.268, 20.314], [-7.348, -13.808, 22.26], [-7.348, -10.89, 22.26], [-7.348, -7.972, 22.26], [-7.348, -5.054, 22.26], [-7.348, -2.136, 22.26], [-4.568, -13.808, 22.26], [-4.568, -10.89, 22.26], [-4.568, -7.972, 22.26], [-4.568, -5.054, 22.26], [-4.568, -2.136, 22.26]]}, "structure_relaxed_by_DFT": {"cell_angstrom": [[-5.561, 0.0, 0.0], [0.0, -14.591, 0.0], [0.0, 0.0, 27.76]], "elements": ["O", "O", "O", "O", "O", "O", "Mo", "Mo", "Mo", "Mo", "Mo", "Mo", "O", "O", "O", "O", "O", "O", "O", "O", "O", "O", "O", "O", "Mo", "Mo", "Mo", "Mo", "Mo", "Mo", "O", "O", "O", "O", "O", "O", "O", "O", "O", "O", "O", "O", "Mo", "Mo", "Mo", "Mo", "Mo", "Mo", "O", "O", "O", "O", "O", "O", "O", "O", "O", "O", "O", "O", "Mo", "Mo", "Mo", "Mo", "Mo", "Mo", "O", "O", "O", "O", "O", "O", "Pd", "Pd", "Pd", "Pd", "Pd", "Pd", "Pd", "Pd", "Pd", "Pd", "Pd", "Pd", "Pd", "Pd", "Pd", "Pd", "Pd", "Pd", "Pd", "Pd", "Pd", "Pd", "Pd", "Pd", "Pd", "Pd", "Pd", "Pd", "Pd", "Pd", "Pd", "Pd", "Pd", "Pd", "Pd", "Pd", "Pd", "Pd", "Pd", "Pd"], "positions_angstrom": [[-1.455, -4.677, 5.5], [-1.455, -14.404, 5.5], [-1.455, -9.541, 5.5], [-4.354, -5.668, 5.898], [-4.354, -0.804, 5.898], [-4.354, -10.532, 5.898], [-2.845, -9.749, 6.731], [-2.845, -4.885, 6.731], [-2.845, -0.021, 6.731], [-0.232, -4.954, 6.943], [-0.232, -0.09, 6.943], [-0.232, -9.817, 6.943], [-4.331, -8.696, 7.688], [-4.331, -3.832, 7.688], [-4.331, -13.559, 7.688], [-1.591, -8.664, 7.896], [-1.591, -3.801, 7.896], [-1.591, -13.528, 7.896], [-2.921, -6.21, 8.111], [-2.921, -1.346, 8.111], [-2.921, -11.074, 8.111], [-0.251, -6.343, 8.22], [-0.251, -1.479, 8.22], [-0.251, -11.206, 8.22], [-4.225, -7.294, 9.199], [-4.225, -2.431, 9.199], [-4.225, -12.158, 9.199], [-1.755, -7.274, 9.308], [-1.755, -2.411, 9.308], [-1.755, -12.138, 9.308], [-0.179, -8.248, 10.226], [-0.179, -3.384, 10.226], [-0.179, -13.112, 10.226], [-3.039, -8.349, 10.389], [-3.039, -3.485, 10.389], [-3.039, -13.213, 10.389], [-4.377, -5.917, 10.517], [-4.377, -1.054, 10.517], [-4.377, -10.781, 10.517], [-1.673, -5.82, 10.682], [-1.658, -0.988, 10.709], [-1.666, -10.711, 10.73], [-0.098, -9.717, 11.644], [-0.1, -4.777, 11.581], [-0.099, -14.58, 11.609], [-3.179, -4.846, 11.719], [-3.18, -14.633, 11.741], [-3.188, -9.767, 11.769], [-1.613, -8.726, 12.666], [-1.611, -3.782, 12.509], [-1.609, -13.584, 12.582], [-4.461, -8.61, 12.813], [-4.45, -3.633, 12.611], [-4.461, -13.441, 12.687], [-0.284, -6.155, 12.953], [-0.229, -1.312, 13.101], [-0.264, -11.067, 13.113], [-3.101, -6.218, 13.163], [-3.078, -1.405, 13.174], [-3.088, -11.153, 13.253], [-1.564, -7.312, 13.956], [-1.534, -2.519, 14.071], [-1.554, -12.324, 14.047], [-4.647, -7.2, 14.11], [-4.564, -2.413, 14.258], [-4.62, -12.252, 14.184], [-3.064, -8.043, 15.053], [-3.037, -3.672, 14.635], [-3.067, -13.424, 14.829], [-0.37, -8.194, 15.248], [-0.247, -3.906, 14.659], [-0.314, -13.637, 14.937], [-5.927, -12.392, 16.557], [-5.941, -9.751, 16.561], [-5.968, -6.46, 16.472], [-5.992, -3.634, 16.608], [-5.885, -15.516, 16.183], [-8.684, -12.266, 16.481], [-8.729, -9.596, 16.548], [-8.744, -6.44, 16.442], [-8.764, -3.61, 16.604], [-8.675, -15.52, 16.081], [-7.339, -13.966, 18.264], [-7.334, -11.013, 18.427], [-7.334, -8.037, 18.339], [-7.354, -5.118, 18.398], [-7.332, -2.132, 18.356], [-4.523, -13.962, 18.258], [-4.534, -11.012, 18.419], [-4.562, -8.034, 18.335], [-4.557, -5.114, 18.392], [-4.553, -2.144, 18.361], [-5.943, -12.426, 20.186], [-5.943, -9.508, 20.186], [-5.943, -6.59, 20.186], [-5.943, -3.672, 20.186], [-5.943, -15.344, 20.186], [-8.723, -12.426, 20.186], [-8.723, -9.508, 20.186], [-8.723, -6.59, 20.186], [-8.723, -3.672, 20.186], [-8.723, -15.344, 20.186], [-7.333, -13.885, 22.132], [-7.333, -10.967, 22.132], [-7.333, -8.049, 22.132], [-7.333, -5.131, 22.132], [-7.333, -2.212, 22.132], [-4.553, -13.885, 22.132], [-4.553, -10.967, 22.132], [-4.553, -8.049, 22.132], [-4.553, -5.131, 22.132], [-4.553, -2.212, 22.132]]}, "run_times": ["search of a film's placings with PET-MAD (112 atoms): 188 s on 16 vCPUs (AMD EPYC).", "r²SCAN+rVV10 relaxation of a slab, 6 runs (40 to 112 atoms): 31 to 1,050 s each on 16 vCPUs (AMD EPYC, Intel Xeon)."]}